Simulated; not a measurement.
{"formula": "AgV2(PO4)(P2O7)", "space_group": "C2/c", "property": "electric field gradients and quadrupole couplings", "method": {"name": "r²SCAN+U (U = 1 eV on V)", "program": "dft", "known_error": "In our tests on 74 crystals, none a known magnet or with a U, 83 quadrupole couplings lay typically 10% from the measured ones, but small ones can be far off, and in four salts with nearly degenerate d orbitals Fe's Mössbauer splittings were mostly 1.6 to 3 times too large."}, "notes": ["The gradients are for atoms at rest. Vzz is the tensor's principal value of largest size. A coupling is the size of eQVzz/h, for the isotope's tabulated quadrupole moment Q (Stone, IAEA, INDC(NDS)-0833, 2021). A site's number counts its element's sites in the structure's order.", "The gradients are those of the magnetic state, whose order, uneven filling of the orbitals or slight distortion can give a site a gradient or an asymmetry that the structure's symmetry forbids. Where it makes a site's atoms differ, the largest is given. An NQR line leaves out the hyperfine field of that order, which would split it.", "The remaining notes are on the crystal's structure and ground state.", "In our tests on oxides, the gap in r²SCAN with a U missed measured ones by 0.5 eV on average, and was about as often too wide as too narrow.", "r²SCAN+U can choose the wrong magnetic order, or give one to a crystal that really has none."], "caution": "Some of these results are doubtful; see the notes after them.", "values": {"sites": {"Ag": {"Vzz_1e21_V_per_m2": 7.28, "asymmetry": 0.88}, "V": {"Vzz_1e21_V_per_m2": -7.32, "asymmetry": 0.43, "Vzz_axis": "towards a neighbouring O", "isotope": "51V", "quadrupole_coupling_size_MHz": 9.21, "highest_NQR_line_MHz": 1.94}, "P1": {"Vzz_1e21_V_per_m2": 0.46, "asymmetry": 0.8}, "P2": {"Vzz_1e21_V_per_m2": 5.68, "asymmetry": 0.51}, "O1": {"Vzz_1e21_V_per_m2": 13.0, "asymmetry": 0.48, "isotope": "17O", "quadrupole_coupling_size_MHz": 8.06, "highest_NQR_line_MHz": 2.32}, "O2": {"Vzz_1e21_V_per_m2": 8.47, "asymmetry": 0.77, "isotope": "17O", "quadrupole_coupling_size_MHz": 5.25, "highest_NQR_line_MHz": 1.44}, "O3": {"Vzz_1e21_V_per_m2": 9.91, "asymmetry": 0.28, "isotope": "17O", "quadrupole_coupling_size_MHz": 6.13, "highest_NQR_line_MHz": 1.81}, "O4": {"Vzz_1e21_V_per_m2": 8.99, "asymmetry": 0.73, "isotope": "17O", "quadrupole_coupling_size_MHz": 5.56, "highest_NQR_line_MHz": 1.54}, "O5": {"Vzz_1e21_V_per_m2": 8.96, "asymmetry": 0.76, "isotope": "17O", "quadrupole_coupling_size_MHz": 5.55, "highest_NQR_line_MHz": 1.53}, "O6": {"Vzz_1e21_V_per_m2": 8.97, "asymmetry": 0.13, "isotope": "17O", "quadrupole_coupling_size_MHz": 5.55, "highest_NQR_line_MHz": 1.66}}}, "structure": {"cell": {"a": 11.584, "b": 8.569, "c": 8.765, "beta": 114.35}, "sites": [["Ag", "4c", 0.25, 0.25, 0], ["V", "8f", 0.1249, 0.239, 0.5406], ["P", "4e", 0, 0.9581, 0.25], ["P", "8f", 0.1121, 0.438, 0.215], ["O", "4e", 0, 0.5154, 0.25], ["O", "8f", 0.0552, 0.331, 0.0648], ["O", "8f", 0.0702, 0.0551, 0.4064], ["O", "8f", 0.1004, 0.1477, 0.7283], ["O", "8f", 0.1878, 0.344, 0.3762], ["O", "8f", 0.1875, 0.4276, 0.6927]], "relaxed_in": "r²SCAN+U (U = 1 eV on V)", "starting_structure": "a calculated one from the Materials Project"}, "ground_state": {"method": "r²SCAN+U", "program": "dft", "energy_above_hull_meV_per_atom": 7, "magnetic_order": "ferromagnetic"}, "notes_on_the_results": {"notes": ["By Löwdin's projections, V's d orbitals hold 3.17 electrons, and dxy + dx²−y² − (dxz + dyz)/2 − dz² is −0.68, with z along the axis of Vzz. These counts move charge from anions to cations, so they compare only between sites with like neighbours, and to about 0.03 electron. A positive imbalance makes Vzz more positive, but uneven p orbitals, which aren't counted, often outweigh it.", "Where the asymmetry is near 1, Vzz's sign and axis say little.", "The remaining notes are on the crystal's structure and ground state.", "The crystal's relaxation began in space group C2 with 34 atoms in the primitive cell, and ended within 0.03 Å of the higher symmetry of space group C2/c.", "The electrons with a U may settle in several states, and this is the lowest that a search found in this cell."]}, "run_times": {"this_property": ["r²SCAN+U single point with electric field gradients (34 atoms, 144 k-points, spin-polarised): 2.5 min on 16 vCPUs (Intel Xeon).", "r²SCAN+U single point (34 atoms, 144 k-points, spin-polarised): 3.0 min on 16 vCPUs (Intel Xeon).", "Together these used 87 vCPU-minutes."]}}